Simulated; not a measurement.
{"formula": "RbTlPdBr4", "space_group": "Pmmm", "property": "spin–orbit splittings at the band edges", "method": {"name": "r²SCAN with spin–orbit coupling", "program": "dft", "known_error": "In our tests on 11 semiconductors with no atom heavier than tellurium, r²SCAN's split-off energies were typically 5% under the measured ones (in Carrier and Wei, arXiv:cond-mat/0403409), while its gaps are usually too narrow, and its spin splittings have had only one test against measurement (Sakano et al., arXiv:1205.3005)."}, "notes": ["The bands, and so the gap, were made self-consistent with spin–orbit coupling, with no atom moved.", "The crystal has an inversion, which with time reversal keeps every level twofold, so no band's spins are split.", "Coordinates of k are in the reciprocal axes of the conventional cell.", "The remaining notes are on the crystal's structure and ground state.", "In our tests on compounds of Rh, Ir, Pd, Pt or Au with oxygen or a halogen, the gap in r²SCAN+rVV10 was typically 30 to 50% narrower than HSE06's, which may itself be too wide."], "structure": {"cell": {"a": 4.358, "b": 7.386, "c": 7.533}, "sites": [["Rb", "1a", 0, 0, 0], ["Tl", "1g", 0, 0.5, 0.5], ["Pd", "1d", 0.5, 0, 0.5], ["Br", "4v", 0.5, 0.236, 0.2704]], "relaxed_in": "r²SCAN+rVV10", "starting_structure": "a calculated one from the Open Quantum Materials Database"}, "values": {"r²SCAN_gap_without_the_coupling_eV": 1.28, "r²SCAN_gap_with_the_coupling_eV": 1.19, "valence_top_at": "zone-boundary point k = (0, 0, 0.5)", "conduction_bottom_at": "zone-boundary point k = (0, 0.5, 0.5)", "valence_spin_splitting_meV": 0, "valence_spin_splitting_coefficient_α_eV_Å": 0, "conduction_spin_splitting_meV": 0, "conduction_spin_splitting_coefficient_α_eV_Å": 0}, "ground_state": {"method": "r²SCAN+rVV10", "program": "dft", "energy_above_hull_meV_per_atom": 15, "magnetic_order": "none"}, "notes_on_the_results": {"notes": ["Without the coupling, neither edge is a threefold level that lies clear of the other bands, so no split-off energy is given."]}, "run_times": {"this_property": ["r²SCAN single point, 2 runs (7 atoms): 11 s (54 k-points) and 13 s (160 k-points) on 4 vCPUs (Intel Xeon).", "r²SCAN single point with band energies, 3 runs (7 atoms, 54 k-points): from 11 s (bands at 7 k-points) to 20 s (bands at 69 k-points) on 4 vCPUs (Intel Xeon), summing to 46 s.", "r²SCAN+SOC single point with band energies (7 atoms, 54 k-points, with a search for the band edges over many further k-points): 9 s on 16 vCPUs (Intel Xeon).", "Together these used 7.1 vCPU-minutes."]}}